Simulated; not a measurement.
{"formula": "Li4Y3US8", "space_group": "R-3m", "property": "band gap", "method": {"name": "HSE06, without phonons or spin–orbit coupling", "program": "dft", "known_error": "We have no test on such magnets, and in our tests on four magnetic dioxides of actinides HSE06 missed the measured gap by 0.3 eV on average."}, "notes": ["Whether the gap is direct is left open, since the calculated cell is nearly 4 copies of a smaller one, whose bands it folds together.", "HSE06 with spin–orbit coupling isn't set up here for magnets.", "Spin–orbit coupling, which is left out, splits a partly filled f shell, and may change this gap markedly.", "The remaining notes are on the crystal's structure and ground state.", "A partly filled 5f shell has several states in r²SCAN, and a calculation can end in one that is up to 0.1 eV per atom above the lowest, with another gap and another ranking of the magnetic orders.", "The ground state's moments on uranium are the spins alone, without the orbital moments that spin–orbit coupling brings. The real moments on uranium, and their order, may be quite different, or they may vanish.", "r²SCAN puts the filled 5f levels of uranium too high and the empty ones too low, which can close a gap, and then makes its magnetic order unreliable.", "r²SCAN can give a metal moments that are too large, or that the real one lacks, and can choose the wrong order."], "caution": "The crystal's structure or ground state is in some doubt; see the notes after the results.", "values": {"band_gap_eV": 0.59, "gap_type": null, "least_direct_gap_eV": null, "band_gap_with_spin_orbit_eV": null}, "structure": {"cell": {"a": 7.87, "c": 18.545}, "sites": [["Li", "3a", 0, 0, 0], ["Li", "9e", 0.5, 0, 0], ["Y", "9d", 0.5, 0, 0.5], ["U", "3b", 0, 0, 0.5], ["S", "6c", 0, 0, 0.2498], ["S", "18h", 0.1691, 0.8309, 0.584]], "relaxed_in": "r²SCAN", "starting_structure": "a calculated one from the Alexandria database"}, "ground_state": {"method": "r²SCAN", "program": "dft", "energy_above_hull_meV_per_atom": 20, "band_gap_eV": 0.0, "band_gap_with_spin_orbit_eV": 0.0, "magnetic_order": "ferromagnetic", "kind_of_order_is_decided_in_this_method": false}, "notes_on_the_results": {"notes": ["The structure was relaxed as a metal's, since r²SCAN leaves it no gap.", "The remaining notes are on the crystal's structure and ground state.", "The magnetic order is undecided, since the lowest states are too close to rank with confidence.", "The ground state's bands, in r²SCAN, touch or overlap only slightly, and that functional can close a real gap.", "Spin–orbit coupling takes the ground state's density of states at the Fermi level from 0.05 to 0.07 per eV per atom."]}, "run_times": {"this_property": ["HSE06 single point with band energies, 2 runs (16 atoms, 4×4×4 k-mesh, spin-polarised): 5.2 min (bands at 1 k-point) and 5.4 min (bands at 3 k-points) on 16 vCPUs (Intel Xeon).", "HSE06 single point with band energies (16 atoms, 4×4×4 k-mesh, bands at 1 k-point, spin-polarised): 94 s on 32 vCPUs (Intel Xeon).", "PBEsol+U single point, 2 runs (16 atoms, 2×2×2 k-mesh, spin-polarised): 8 to 12 s each on 4 vCPUs (Intel Xeon).", "PBEsol+U search for the lowest filling of the orbitals (16 atoms, 2×2×2 k-mesh, spin-polarised, light settings): 38 s on 4 vCPUs (Intel Xeon).", "Together these used 3.7 vCPU-hours."]}}